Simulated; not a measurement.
{"formula": "LaRuSn2", "space_group": "P2_1/m", "property": "electric field gradients and quadrupole couplings", "method": {"name": "r²SCAN", "program": "dft", "known_error": "In our tests on 74 crystals, 83 quadrupole couplings of various elements lay typically 10% from the measured ones, and within 25% four times in five, though small ones can be far off."}, "notes": ["The gradients are for atoms at rest. Vzz is the tensor's principal value of largest size. A coupling is the size of eQVzz/h, for the isotope's tabulated quadrupole moment Q (Stone, IAEA, INDC(NDS)-0833, 2021). A site's number counts its element's sites in the structure's order.", "Spin–orbit coupling is left out, which can move the gradients at and beside Sn. In our tests it moved some heavy elements' by next to nothing, and Bi's in Bi₂Se₃ by over half."], "caution": "Some of these results are doubtful; see the notes after them.", "values": {"sites": {"La": {"Vzz_1e21_V_per_m2": 6.32, "asymmetry": 0.68, "Vzz_axis": "at 62° to its shortest bond (to Ru)", "isotope": "139La", "quadrupole_coupling_size_MHz": 31.5, "highest_NQR_line_MHz": 6.42}, "Ru": {"Vzz_1e21_V_per_m2": -5.59, "asymmetry": 0.45, "isotope": "101Ru", "quadrupole_coupling_size_MHz": 62.1, "highest_NQR_line_MHz": 18.0}, "Sn1": {"Vzz_1e21_V_per_m2": -20.0, "asymmetry": 0.21}, "Sn2": {"Vzz_1e21_V_per_m2": -8.67, "asymmetry": 0.85}}}, "structure": {"cell": {"a": 4.877, "b": 4.731, "c": 9.063, "beta": 105.43}, "sites": [["La", "2e", 0.0669, 0.25, 0.216], ["Ru", "2e", 0.2232, 0.25, 0.6103], ["Sn", "2e", 0.4898, 0.25, 0.8987], ["Sn", "2e", 0.6826, 0.25, 0.4975]], "relaxed_in": "r²SCAN", "starting_structure": "a guess, made by putting other elements into another crystal's structure, and relaxing or resizing it with learned potentials"}, "ground_state": {"method": "r²SCAN", "program": "dft", "energy_above_hull_meV_per_atom": 23, "magnetic_order": "none"}, "notes_on_the_results": {"notes": ["At Ru, Sn1 and Sn2, a coarser mesh of k-points may change the gradient by up to a quarter, or by 0.04 × 10²¹ V/m² where it is small.", "Where the asymmetry is near 1, Vzz's sign and axis say little."]}, "run_times": {"this_property": ["r²SCAN single point with electric field gradients, 2 runs (8 atoms): 35 s (936 k-points) and 38 s (1,944 k-points) on 16 vCPUs (Intel Xeon)."]}}